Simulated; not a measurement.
{"formula": "Sr6AgZn2", "space_group": "C2/m", "property": "magnetic ground state among collinear orders", "method": {"name": "r²SCAN", "program": "dft", "known_error": "On metals with no moment on V to Ni or in an f shell in our tests, it told rightly whether a magnet has a net moment or is an antiferromagnet in 4 of 7, gave moments to 7 of 18 that have no magnetic order, and made weak magnets' moments several times too large. Its competing phases and elements may have used any of our builds. Put on one zero, their energies agreed within 0.13 meV per atom in nine of ten, but about one magnetic run in fifty ended in another state."}, "notes": ["The moments are spins alone, and a site's is that within a sphere whose radius is about 0.4 of its atom's shortest bond.", "A label such as Sr5 counts that element's sites, in the structure's order.", "r²SCAN can give a metal moments that are too large, or that the real one lacks, and can choose the wrong order."], "caution": "Some of these results are doubtful; see the notes after them.", "structure": {"cell": {"a": 15.765, "b": 11.295, "c": 15.765, "beta": 91.44}, "sites": [["Sr", "4i", 0.0208, 0, 0.2943], ["Sr", "4i", 0.2075, 0, 0.4541], ["Sr", "4i", 0.2914, 0, 0.0268], ["Sr", "4i", 0.4509, 0, 0.208], ["Sr", "8j", 0.0873, 0.3298, 0.4111], ["Sr", "8j", 0.0881, 0.1682, 0.9138], ["Sr", "8j", 0.1564, 0.2708, 0.1608], ["Sr", "8j", 0.1586, 0.2349, 0.6563], ["Ag", "4i", 0.2067, 0, 0.7902], ["Ag", "4i", 0.2281, 0, 0.2322], ["Zn", "4g", 0, 0.394, 0], ["Zn", "4h", 0, 0.1066, 0.5], ["Zn", "4i", 0.0976, 0, 0.1018], ["Zn", "4i", 0.4153, 0, 0.4169]], "relaxed_in": "r²SCAN", "starting_structure": "a calculated one from the Alexandria database"}, "values": {"magnetic_order": "ferrimagnetic", "kind_of_order_is_decided_in_this_method": true, "net_moment_μB_per_formula_unit": 0.33, "magnetisation_T": 0.011, "site_moments_μB": {"Sr5": 0.03, "Sr2": 0.03, "Ag1": -0.04, "Zn4": 0.18, "Zn3": -0.11}, "spin_polarisation_at_fermi_level_percent": -9, "list_of_orders": [{"order": "parallel spins", "energy_meV_per_magnetic_atom": 0}, {"order": "the ground state's order (spins opposed in none of the Zn–Zn pairs at 3.80 Å, all at 7.34 Å and half at 8.09 Å)", "energy_meV_per_magnetic_atom": 17.8}, {"order": "spins opposed in none of the Zn–Zn pairs at 3.80 Å, half at 7.34 Å and half at 8.09 Å", "energy_meV_per_magnetic_atom": 28}, {"order": "spins opposed in none of the Zn–Zn pairs at 3.80 Å, none at 7.34 Å and half at 8.09 Å", "energy_meV_per_magnetic_atom": 30}, {"order": "spins opposed in all of the Zn–Zn pairs at 3.80 Å, none at 7.34 Å and half at 8.09 Å", "energy_meV_per_magnetic_atom": 42}]}, "ground_state": {"method": "r²SCAN", "program": "dft", "energy_above_hull_meV_per_atom": 49}, "notes_on_the_results": {"notes": ["By their coarse meshes of k-points, the list's energies can be several meV off.", "The polarisation is averaged over about 0.1 eV, and is negative since it favours the minority spin.", "The crystal's relaxation began in space group Immm with 18 atoms in the primitive cell, and didn't keep that symmetry.", "Spins are parallel out to 4.39 Å, and opposed in all of the Zn3–Zn4 pairs at 6.97 Å and in all at 8.10 Å.", "This is the lowest state found from ten collinear starts. The list's distances and energies, per magnetic atom, are from rougher runs with fewer k-points, on the structure relaxed from parallel spins. The list leaves out further states, from +57 up. The atoms that count as magnetic here are half of the Zn."]}}